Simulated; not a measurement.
{"formula": "BeAl2SiN4", "space_group": "I-42m", "property": "point defect", "of": {"defect": "Mg on Al's site"}, "method": {"name": "HSE06 supercell at one k-point, with the atoms held where r²SCAN left them after a search in PBEsol, and corrected for its size", "program": "VASP 6.6.1, with our DFT code for the band gap and the permittivities, and pydefect 0.10.1 for the correction", "known_error": "Only two deep acceptors' levels were checked, which were 0.06 and 0.13 eV deeper than measured; it binds localised holes less deeply than our study in r²SCAN, by up to 2 eV in the widest gaps."}, "notes": ["Charges from +3 to −1 were calculated, in a supercell of 96 atoms whose images lie 9.9 Å apart. There, at one mean-value k-point, away from Γ, VASP relaxed 16 defect structures with PBEsol, and then, with r²SCAN, the best at each charge that the defect held. A relaxation stops, often at its first step in the second functional, once it is predicted to gain under 4 meV more in the first or 8 meV in the second, and that gain is counted. One that runs out of steps may have up to 50 meV left. The size correction (after Kumagai and Oba) uses a static permittivity of 8.1 to 8.8 by axis.", "Only the nearest neighbours are listed, so longer bonds may be left out.", "The remaining notes are on the crystal's structure and ground state.", "The gap in r²SCAN is typically 20 to 30% too narrow, by our tests."], "caution": "Some of these results are doubtful; see the notes after them.", "values": {"host_band_gap_eV": 4.69, "stable_charges": [0, -1], "further_charges_may_be_stable": true, "transition_levels": [{"charges": "0/-1", "above_valence_band_eV": 0.94, "below_conduction_band_eV": 3.75}]}, "structure": {"cell": {"a": 4.22, "c": 8.446}, "sites": [["Be", "2a", 0, 0, 0], ["Al", "4d", 0, 0.5, 0.25], ["Si", "2b", 0, 0, 0.5], ["N", "8i", 0.2435, 0.2435, 0.3831]], "relaxed_in": "r²SCAN", "starting_structure": "a calculated one from the Alexandria database"}, "ground_state": {"method": "r²SCAN", "program": "our DFT code", "energy_above_hull_meV_per_atom": 50, "magnetic_order": "none"}, "notes_on_the_results": {"notes": ["VASP then ran HSE06 on two of the defect's structures and on the perfect cell, with the atoms held. Those are the states that were stable in r²SCAN or might become so, and the hybrid hasn't tested any other charge. The valence-band top is the perfect cell's highest level, moved by r²SCAN's step from its k-point to the true top, and the gap of 4.7 eV is HSE06's by our DFT code.", "As the Fermi level rises through the gap, the defect's charge goes from 0 to −1. (0/−1) lies 0.94 eV above the valence-band top and 3.75 eV below the conduction-band bottom. No positive state was found to be stable in the gap (but no starting structure put a second hole into the first one's distortion).", "Counting from the valence-band top, the study from r²SCAN's energies, in the same gap, has (0/−1) at 1.34 eV. That study's energy at a charge of 0 isn't plain r²SCAN's, whose self-interaction tends to spread a carrier. The trapped hole's energy is taken from its orbital, as calculated in the same structure without that carrier.", "At a charge of −1, it has 4 N at 1.98 Å, where Al had 4 N at 1.87 Å. At a charge of 0, with one unpaired electron and 58% of the atoms' spin on one N, it has 4 N at 1.96 to 2.10 Å, where Al had 4 N at 1.87 Å.", "With self-interaction taken out, the study in r²SCAN traps a hole 1.34 eV from the valence-band top, at a charge of 0. Methods can differ by half an eV or more on such a carrier, even on one structure.", "HSE06 often makes so wide a gap too narrow, by a few tenths of an eV or, in the widest, by over 2 eV, so levels may lie further from one edge or both than is given, and one just inside the true gap may be missed."]}, "run_times": {"this_property": ["Our DFT code, r²SCAN single point (8 atoms, 128 k-points): 5 s on 4 vCPUs (Intel Xeon 6975P-C).", "Our DFT code, HSE06 single point with band energies (8 atoms, 75 k-points, bands at 1 k-point): 6 s on 16 vCPUs (Intel Xeon Platinum 8488C).", "Our DFT code, r²SCAN single point with band energies (8 atoms, 245 k-points, bands at 4 k-points): 7 s on 4 vCPUs (Intel Xeon Platinum 8259CL).", "Our DFT code, r²SCAN DFPT Γ-point phonons, permittivity and Born charges with their ground state (8 atoms, 128 k-points, further k-points of its own for the field's response): 20 s on 4 vCPUs (Intel Xeon Platinum 8124M).", "pydefect, finite-size charge corrections, 24 runs: 2 to 3 s each on 4 vCPUs, summing to 57 s.", "Its runs, timed or not, include those on the perfect crystal, and the semilocal search for the defect's structures."]}}